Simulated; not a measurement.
{"formula": "PdZnAl3", "space_group": "Cmce", "property": "electric field gradients and quadrupole couplings", "method": {"name": "r²SCAN", "program": "our DFT code", "known_error": "In our tests on 74 crystals, 83 quadrupole couplings of various elements lay typically 10% from the measured ones, and within 25% four times in five, though small ones can be far off."}, "notes": ["The gradients are for atoms at rest. Vzz is the tensor's principal value of largest size. A coupling is the size of eQVzz/h, for the isotope's tabulated quadrupole moment Q (Stone, IAEA, INDC(NDS)-0833, 2021). A site's number counts its element's sites in the structure's order.", "The gradient at Pd is what is left of large parts that cancel. In our repeats of gradients over 0.3 × 10²¹ V/m² that passed our other checks, our DFT code's and VASP's sizes differed by over a quarter at 3 of 36 sites of Pd and 12 of 55 of Pt."], "caution": "Some of these results are doubtful; see the notes after them.", "structure": {"cell": {"a": 9.229, "b": 14.65, "c": 4.709}, "sites": [["Pd", "8e", 0.25, 0.1333, 0.25], ["Zn", "8f", 0, 0.0916, 0.551], ["Al", "8d", 0.1438, 0, 0], ["Al", "8e", 0.25, 0.3111, 0.25], ["Al", "8f", 0, 0.1939, 0.0778]], "relaxed_in": "r²SCAN", "starting_structure": "a calculated one from the Alexandria database"}, "values": {"sites": {"Pd": {"Vzz_1e21_V_per_m2": -1.93, "asymmetry": 0.87, "isotope": "105Pd", "quadrupole_coupling_size_MHz": 30.8, "highest_NQR_line_MHz": 8.31}, "Zn": {"Vzz_1e21_V_per_m2": 2.9, "asymmetry": 0.52, "isotope": "67Zn", "quadrupole_coupling_size_MHz": 8.57, "highest_NQR_line_MHz": 2.45}, "Al1": {"Vzz_1e21_V_per_m2": 2.65, "asymmetry": 0.7, "Vzz_axis": "at 88° to its shortest bond (to Pd)", "isotope": "27Al", "quadrupole_coupling_size_MHz": 9.4, "highest_NQR_line_MHz": 2.62}, "Al2": {"Vzz_1e21_V_per_m2": 2.7, "asymmetry": 0.88, "Vzz_axis": "at 85° to its shortest bond (to Pd)", "isotope": "27Al", "quadrupole_coupling_size_MHz": 9.56, "highest_NQR_line_MHz": 2.58}, "Al3": {"Vzz_1e21_V_per_m2": 2.07, "asymmetry": 0.7, "Vzz_axis": "at 72° to its shortest bond (to Pd)", "isotope": "27Al", "quadrupole_coupling_size_MHz": 7.35, "highest_NQR_line_MHz": 2.04}}}, "ground_state": {"method": "r²SCAN", "program": "our DFT code", "energy_above_hull_meV_per_atom": 110, "magnetic_order": "none"}, "notes_on_the_results": {"notes": ["By Löwdin's projections, Al1's p orbital along the axis of Vzz holds 0.73 electrons, and the two across it 0.80 each on average; Al2's p orbital along the axis of Vzz holds 0.70 electrons, and the two across it 0.79 each on average; Al3's p orbital along the axis of Vzz holds 0.70 electrons, and the two across it 0.80 each on average. These counts move charge from anions to cations, so they compare only between sites with like neighbours, and to about 0.03 electron. In our tests an imbalance of under 0.2 electron followed the gradient poorly.", "At Pd and Zn, a coarser mesh of k-points may change the gradient by up to a quarter, or by 0.04 × 10²¹ V/m² where it is small.", "Where the asymmetry is near 1, Vzz's sign and axis say little."]}, "run_times": {"this_property": ["Our DFT code, r²SCAN single point with electric field gradients, 2 runs (20 atoms): 14 s (288 k-points) and 29 s (600 k-points) on 16 vCPUs (Intel Xeon).", "Our DFT code, r²SCAN single point (20 atoms, 288 k-points): 24 s on 16 vCPUs (Intel Xeon).", "Together these used 18 vCPU-minutes."]}}